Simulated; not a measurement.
{"series": "Loss of a proton from Bi(III) with 1 × L-tartrate, at a net charge of q", "what_changes": "the net charge q, by protons", "about": "These values are gathered from the members' own records, and the series may have further members that aren't given here. A pair of members is compared in the methods that have both. The methods disagree on it if two put it in opposite orders, each by more than any stated margin, and it's otherwise too close to tell if one is within that margin. Signs are counted likewise. A percentage is null where the mean size is within the margin. Agreement between methods doesn't show that they're right.", "quantities": [{"quantity": "pKa, with 12 outer waters", "methods_and_checks": ["Single points in def2-TZVPD and SMD water, with any CCSD(T) in a local approximation (DLPNO) and near its basis limit, on B3LYP-D4's structures and vibrations of the lowest forms that a learned potential proposed, at 25 °C. Any CCSD(T) has ωB97M-V's outer waters. All methods share their arrangements, which scatter by about 6 kJ/mol a solute, so small differences between members may be chance. Against 183 pKa values of complexes and oxoacids that were measured, or follow from measured constants, ωB97M-V's values with 12 outer waters were 1.6 powers of ten off on average (26% of their mean size), with a mean error of −0.3. The other methods' average misses were: PBE0-D3(BJ) 2.2, r²SCAN-D4 2.6, CCSD(T) 2.1 (on 81). Between like-charged cases that differ only in the ion or the ligand, the 1548 changes were off by 55% of their measured mean size, and 90% of the 1221 of a power of ten or more had the right sign. Within one oxidation state, the 563 changes were off by 80% of their measured mean size, and 85% of the 362 of a power of ten or more had the right sign. The check of ωB97M-V, whose marks were 2 powers of ten, 50% and 85%, was missed. "], "members": [{"member": "q = +2", "note": "[Bi(C₄H₅O₆)(H₂O)₇]²⁺ ⇌ [Bi(C₄H₄O₆)(H₂O)₅]⁺ + 2 H₂O + H⁺.", "ωB97M-V": -1.0, "PBE0-D3(BJ)": -3.5, "r²SCAN-D4": -2.8}, {"member": "q = +1", "note": "[Bi(C₄H₄O₆)(H₂O)₅]⁺ ⇌ [Bi(C₄H₃O₆)(H₂O)₃] + 2 H₂O + H⁺.", "ωB97M-V": 2.3, "PBE0-D3(BJ)": -0.7, "r²SCAN-D4": 0.4}], "agreement": {"margin": 0.5, "all methods": {"on_each_member's_sign": {"agree": 1, "disagree": 1}, "on_each_pair's_order": {"agree": 1, "disagree": 0}}, "PBE0-D3(BJ) against ωB97M-V": {"on_each_member's_sign": {"agree": 1, "disagree": 1}, "on_each_pair's_order": {"agree": 1, "disagree": 0}, "mean_difference": -2.75, "mean_absolute_difference_as_percent_of_the_mean_size": 166.7, "mean_absolute_difference_in_changes_between_members_as_percent_of_their_mean_size": 15.2}, "r²SCAN-D4 against ωB97M-V": {"on_each_member's_sign": {"agree": 1, "disagree": 0, "too_close_to_tell": 1}, "on_each_pair's_order": {"agree": 1, "disagree": 0}, "mean_difference": -1.85, "mean_absolute_difference_as_percent_of_the_mean_size": 112.1, "mean_absolute_difference_in_changes_between_members_as_percent_of_their_mean_size": 3.0}}}, {"quantity": "pKa, with no outer waters", "methods_and_checks": ["Single points in def2-TZVPD and SMD water, with any CCSD(T) in a local approximation (DLPNO) and near its basis limit, on B3LYP-D4's structures and vibrations of the lowest forms that a learned potential proposed, at 25 °C. Each species' form was chosen by ωB97M-V, allowing for outer waters, and so needn't be its lowest without them, or in another method. Against 184 pKa values of complexes and oxoacids that were measured, or follow from measured constants, ωB97M-V's values with no outer waters were 3.7 powers of ten off on average (61% of their mean size), with a mean error of −1.6. The other methods' average misses were: PBE0-D3(BJ) 3.7, r²SCAN-D4 3.6, LC-ωPBE-D3(BJ) 3.8, CCSD(T) 4.3 (on 98). Between like-charged cases that differ only in the ion or the ligand, the 1583 changes were off by 91% of their measured mean size, and 87% of the 1256 of a power of ten or more had the right sign. Within one oxidation state, the 564 changes were off by 118% of their measured mean size, and 85% of the 363 of a power of ten or more had the right sign. The check of ωB97M-V, whose marks were 2 powers of ten, 50% and 85%, was missed. "], "members": [{"member": "q = +2", "note": "[Bi(C₄H₅O₆)(H₂O)₇]²⁺ ⇌ [Bi(C₄H₄O₆)(H₂O)₅]⁺ + 2 H₂O + H⁺.", "ωB97M-V": -5.9, "PBE0-D3(BJ)": -3.3, "r²SCAN-D4": -3.3, "LC-ωPBE-D3(BJ)": -4.7}, {"member": "q = +1", "note": "[Bi(C₄H₄O₆)(H₂O)₅]⁺ ⇌ [Bi(C₄H₃O₆)(H₂O)₃] + 2 H₂O + H⁺.", "ωB97M-V": -2.6, "PBE0-D3(BJ)": -0.4, "r²SCAN-D4": -0.3, "LC-ωPBE-D3(BJ)": -1.2}], "agreement": {"margin": 0.5, "all methods": {"on_each_member's_sign": {"agree": 1, "disagree": 0, "too_close_to_tell": 1}, "on_each_pair's_order": {"agree": 1, "disagree": 0}}, "PBE0-D3(BJ) against ωB97M-V": {"on_each_member's_sign": {"agree": 1, "disagree": 0, "too_close_to_tell": 1}, "on_each_pair's_order": {"agree": 1, "disagree": 0}, "mean_difference": 2.4, "mean_absolute_difference_as_percent_of_the_mean_size": 56.5, "mean_absolute_difference_in_changes_between_members_as_percent_of_their_mean_size": 12.1}, "r²SCAN-D4 against ωB97M-V": {"on_each_member's_sign": {"agree": 1, "disagree": 0, "too_close_to_tell": 1}, "on_each_pair's_order": {"agree": 1, "disagree": 0}, "mean_difference": 2.45, "mean_absolute_difference_as_percent_of_the_mean_size": 57.6, "mean_absolute_difference_in_changes_between_members_as_percent_of_their_mean_size": 9.1}, "LC-ωPBE-D3(BJ) against ωB97M-V": {"on_each_member's_sign": {"agree": 2, "disagree": 0}, "on_each_pair's_order": {"agree": 1, "disagree": 0}, "mean_difference": 1.3, "mean_absolute_difference_as_percent_of_the_mean_size": 30.6, "mean_absolute_difference_in_changes_between_members_as_percent_of_their_mean_size": 6.1}}}]}